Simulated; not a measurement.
{"material": "amorphous SiO₂/largely crystalline HfO₂ with an oxide layer of 75% Dy and 25% Cs", "family": "dipole layers between amorphous silica and largely crystalline hafnia", "design": {"dopant": "Dy", "codopant": "Cs", "share": 25}, "added_cations_1e14_per_cm2": {"Cs": 1.81, "Dy": 5.44}, "method": "Learned potentials made this structure. NEP89 quenched the two films, and PET-MAD relaxed them, and then, with every mass set to 25 u, melted the middle of the stack at 5000 K, held it at 3200 K for 4.5 ps, cooled it to 1400 K in 9 ps and then to 100 K, and relaxed it. r²SCAN in our DFT code at 500 eV (PAW, Γ point, dipole correction) then relaxed it for up to 12 steps, towards 0.12 eV/Å. Atoms tagged 0 stayed where the potentials put them, and those tagged 2 moved as one body. The undoped stacks' and crystalline oxides' values were calculated beforehand in our DFT code, with the same PAW files. A threshold shift is the vacuum step of a blank, which is the same stack with a layer of HfO₂, less this stack's. The learned potential is poor for open 4f shells, so it melted Y in place of Dy, and only the DFT relaxation tells the two apart. There Dy is trivalent, with its 4f electrons held in the core, so their levels are left out of the gap.", "check_against_measurements": "This method missed its check: for six elements, differences between mean shifts were 0.32 V off, where 0.25 was allowed and predicting no change gives 0.44. That supports a large change's direction, and not its size. The other quantities are unchecked. No measured shift was compared for Cs. Measured with Dy alone, in other stacks: about −0.25 V from a 1 nm cap, of which an unknown share reached the interface (Van Elshocht et al., Journal of Vacuum Science and Technology B 27, 209, 2009).", "limits": "There is no silicon channel, gate metal or fixed charge, and the layer was put at the interface by hand. The potentials have no explicit long-range electrostatics. PET-MAD's energies favour large dipoles more than r²SCAN's do, so it probably exaggerates differences between layers. The slab's free faces can set its gap. The melt's height is fixed by an assumed volume for each oxide, which the added thickness mostly repeats.", "note": "This is one small glass. Its step scatters from glass to glass by 0.6 to 1.2 V, depending on the layer, so only the mean of many is a prediction. A state's shares are as our DFT code divides it among the atoms, and another division would give other shares.", "caution": "Some of these results are doubtful; see the notes after them.", "zero_of_the_shifts": "The blank only adds HfO₂ to HfO₂, which should shift nothing, yet its vacuum step lies 0.26 ± 0.05 V from that of the stack with no layer, for an unknown cause. So the zero of these shifts is unsure by about that much, and those from the blank were mostly more negative than the measured ones.", "threshold_shift_of_all_cells_V": {"mean": -0.76, "standard_error": 0.079, "cells": 125, "mean_from_the_stack_with_no_layer": -0.489}, "r2SCAN": {"vacuum_step_hafnia_less_silica_eV": -1.31, "slab_gap_eV": 4.203, "highest_filled_state_shares": {"Si": 0.04, "O": 0.94, "Hf": 0.01, "Dy": 0.0, "Cs": 0.0}, "lowest_empty_state_shares": {"Si": 0.02, "O": 0.46, "Hf": 0.34, "Dy": 0.17, "Cs": 0.01}, "threshold_shift_V": -1.092, "largest_force_left_eV_per_angstrom": 0.421, "dopants": {"Cs": {"effective_coordination_number": 6.3, "oxygen_bond_angstrom": 3.179, "share_of_its_oxygens_on_Si": 0.57, "share_of_its_oxygens_on_Hf": 0.5}, "Dy": {"effective_coordination_number": 5.19, "oxygen_bond_angstrom": 2.252, "share_of_its_oxygens_on_Si": 0.58, "share_of_its_oxygens_on_Hf": 0.46}}, "Si_O_Si_bridges": 41, "oxygens_on_one_Si": 14, "O_O_bonds": 0}, "structure_from_the_learned_potentials": {"cell_angstrom": [10.5, 10.5, 30.0], "elements": "Si O O O O O Si Si Si O O Si O O O O Si O Si O O Si Si O O O Si O O Si O O Si Si O Si O Si O O Si Si Si O O O O O Si O O O O O O O O O Si O O O Si O Si O Si O O O Si O Hf Hf Hf O O O O O O O O O O O O Hf Hf Hf O O Hf Hf Hf O Hf Hf O Hf Hf O O O O O Hf O O O Hf Hf O Hf O O O Hf O Hf O O O O O O O O Hf O O O O O O Hf Hf Hf O Hf O O O O O Dy O O O Dy O Dy O Dy Dy O O Cs O O Dy Cs", "tags": "111000101110100101011000000101000111100011001001010100101011011010010101222211222112211111121122212121211122111121112212211112222212212122211122111111111111111111", "positions_angstrom": [[8.621, 4.084, 11.13], [9.214, 5.128, 10.032], [4.651, 9.907, 10.357], [1.648, 9.165, 5.855], [3.771, 7.743, 5.477], [7.476, 1.032, 6.118], [3.512, 3.74, 14.858], [8.667, 5.42, 8.531], [7.272, 6.309, 12.403], [2.259, 4.465, 15.619], [5.111, 3.222, 11.664], [5.131, 8.196, 6.264], [0.776, 0.343, 13.105], [7.151, 5.95, 8.411], [3.136, 3.356, 7.42], [7.888, 7.336, 11.319], [9.757, 3.975, 6.509], [8.158, 4.94, 12.45], [4.71, 3.02, 7.392], [6.206, 1.222, 10.658], [1.716, 4.333, 9.576], [0.182, 9.459, 6.471], [2.316, 7.725, 6.173], [6.136, 0.165, 8.14], [9.752, 8.157, 6.134], [8.655, 4.036, 7.697], [6.038, 0.501, 6.581], [2.128, 9.598, 11.256], [9.465, 2.635, 5.704], [2.064, 4.18, 11.15], [4.958, 1.707, 6.454], [1.26, 6.576, 5.754], [10.224, 6.617, 6.319], [3.601, 8.854, 11.104], [2.695, 7.264, 17.358], [5.97, 2.769, 10.299], [7.059, 6.971, 13.813], [5.891, 5.716, 7.422], [1.317, 1.88, 8.722], [0.708, 3.971, 7.226], [6.153, 10.356, 9.741], [4.649, 4.774, 12.144], [0.189, 0.71, 8.881], [9.818, 6.382, 7.89], [7.523, 9.624, 12.728], [0.458, 9.828, 8.047], [9.933, 0.17, 5.755], [7.286, 3.621, 10.272], [9.016, 1.282, 6.472], [2.318, 2.594, 11.531], [6.062, 6.858, 6.248], [0.077, 0.53, 10.459], [9.345, 1.273, 8.092], [4.539, 5.926, 8.314], [3.504, 7.587, 10.133], [2.402, 7.455, 7.784], [9.886, 8.968, 11.658], [9.585, 5.311, 5.581], [0.579, 10.075, 11.666], [3.401, 5.108, 11.227], [4.741, 8.423, 7.835], [4.129, 8.58, 12.568], [10.486, 9.121, 18.255], [5.104, 2.772, 8.937], [8.218, 8.924, 11.496], [5.697, 9.625, 5.758], [1.774, 3.389, 8.291], [1.049, 4.668, 12.29], [5.662, 4.224, 6.823], [5.808, 5.803, 11.826], [3.788, 7.325, 8.59], [7.49, 9.526, 10.103], [4.346, 4.454, 24.083], [7.846, 9.706, 24.101], [6.096, 1.79, 22.986], [7.846, 0.674, 22.709], [0.749, 2.536, 18.715], [7.548, 1.907, 18.776], [6.098, 8.412, 24.47], [4.347, 3.201, 22.498], [7.85, 8.456, 22.516], [9.558, 4.494, 20.345], [5.433, 10.428, 17.321], [6.094, 5.601, 24.516], [6.093, 0.355, 24.522], [4.706, 3.324, 15.825], [2.281, 1.708, 16.957], [2.749, 6.243, 19.034], [4.538, 8.636, 20.464], [4.129, 8.615, 17.018], [6.009, 2.043, 20.852], [4.346, 0.674, 22.701], [9.504, 5.86, 18.783], [0.908, 3.67, 20.456], [4.346, 9.708, 24.098], [0.846, 0.675, 22.702], [0.846, 4.455, 24.088], [6.154, 5.974, 19.26], [4.348, 8.453, 22.515], [5.831, 0.82, 19.096], [7.845, 4.454, 24.087], [9.818, 4.784, 17.054], [2.596, 0.358, 24.519], [7.777, 7.179, 18.736], [4.315, 2.208, 18.816], [7.638, 4.686, 18.746], [2.598, 7.044, 22.995], [9.593, 3.162, 24.462], [1.097, 5.098, 18.817], [2.934, 2.329, 14.165], [4.325, 3.533, 20.41], [2.478, 1.123, 18.922], [9.599, 8.414, 24.472], [8.003, 8.359, 20.374], [9.436, 7.105, 20.825], [5.066, 0.509, 13.967], [7.847, 5.929, 22.703], [9.595, 1.792, 22.99], [9.499, 2.001, 20.809], [9.598, 7.045, 22.996], [2.598, 5.602, 24.516], [2.895, 7.417, 20.655], [2.474, 2.073, 20.738], [6.364, 9.757, 20.229], [2.656, 4.643, 20.714], [2.597, 3.162, 24.454], [0.842, 3.202, 22.504], [9.597, 0.357, 24.523], [2.596, 1.791, 22.985], [7.846, 3.202, 22.501], [4.865, 7.613, 18.752], [9.596, 5.602, 24.516], [0.848, 5.927, 22.702], [0.144, 2.454, 15.373], [0.847, 8.452, 22.514], [7.759, 3.348, 20.362], [0.846, 9.709, 24.097], [6.097, 7.044, 22.995], [6.095, 3.16, 24.455], [0.887, 3.619, 16.815], [6.17, 7.252, 20.89], [6.083, 4.57, 20.733], [4.348, 5.927, 22.698], [2.596, 8.414, 24.468], [9.174, 9.556, 19.226], [5.868, 8.851, 13.872], [4.157, 4.702, 13.684], [1.109, 10.128, 18.942], [4.378, 5.022, 18.839], [3.956, 1.274, 12.365], [3.845, 10.206, 19.464], [1.109, 0.408, 15.49], [9.444, 2.849, 11.667], [4.372, 1.198, 15.879], [9.54, 1.147, 18.85], [10.211, 9.986, 16.883], [2.964, 9.857, 15.891], [1.826, 7.02, 14.133], [5.182, 7.871, 15.686], [0.09, 7.548, 18.22], [0.533, 2.703, 13.047], [7.23, 4.764, 15.629]]}, "structure_after_r2SCAN": {"cell_angstrom": [10.5, 10.5, 30.0], "elements": "Si O O O O O Si Si Si O O Si O O O O Si O Si O O Si Si O O O Si O O Si O O Si Si O Si O Si O O Si Si Si O O O O O Si O O O O O O O O O Si O O O Si O Si O Si O O O Si O Hf Hf Hf O O O O O O O O O O O O Hf Hf Hf O O Hf Hf Hf O Hf Hf O Hf Hf O O O O O Hf O O O Hf Hf O Hf O O O Hf O Hf O O O O O O O O Hf O O O O O O Hf Hf Hf O Hf O O O O O Dy O O O Dy O Dy O Dy Dy O O Cs O O Dy Cs", "tags": "111000101110100101011000000101000111100011001001010100101011011010010101222211222112211111121122212121211122111121112212211112222212212122211122111111111111111111", "positions_angstrom": [[8.542, 4.093, 11.143], [9.169, 5.122, 10.047], [4.393, 10.015, 10.105], [1.648, 9.165, 5.855], [3.771, 7.743, 5.477], [7.476, 1.032, 6.118], [3.227, 3.42, 14.86], [8.667, 5.42, 8.531], [7.192, 6.268, 12.614], [1.884, 4.071, 15.513], [5.091, 3.144, 11.733], [5.131, 8.196, 6.264], [0.631, -0.008, 12.969], [7.151, 5.95, 8.411], [3.136, 3.356, 7.42], [7.598, 7.242, 11.383], [9.757, 3.975, 6.509], [8.131, 4.935, 12.49], [4.71, 3.02, 7.392], [6.108, 1.165, 10.673], [1.737, 4.306, 9.589], [0.182, 9.459, 6.471], [2.316, 7.725, 6.173], [6.136, 0.165, 8.14], [9.752, 8.157, 6.134], [8.655, 4.036, 7.697], [6.038, 0.501, 6.581], [1.877, 9.258, 11.014], [9.465, 2.635, 5.704], [2.072, 4.028, 11.15], [4.958, 1.707, 6.454], [1.26, 6.576, 5.754], [10.224, 6.617, 6.319], [3.472, 8.933, 10.969], [2.215, 6.773, 17.056], [5.91, 2.737, 10.332], [7.159, 6.998, 14.01], [5.891, 5.716, 7.422], [1.317, 1.88, 8.722], [0.708, 3.971, 7.226], [5.977, 10.339, 9.7], [4.542, 4.631, 12.288], [0.189, 0.71, 8.881], [9.818, 6.382, 7.89], [7.364, 9.585, 12.678], [0.458, 9.828, 8.047], [9.933, 0.17, 5.755], [7.188, 3.648, 10.312], [9.016, 1.282, 6.472], [2.382, 2.44, 11.456], [6.062, 6.858, 6.248], [0.035, 0.508, 10.456], [9.345, 1.273, 8.092], [4.539, 5.926, 8.314], [3.635, 7.56, 10.169], [2.402, 7.455, 7.784], [9.643, 8.83, 11.42], [9.585, 5.311, 5.581], [0.415, 9.828, 11.502], [3.36, 5.028, 11.307], [4.741, 8.423, 7.835], [4.057, 9.137, 12.45], [9.982, 8.505, 17.887], [5.104, 2.772, 8.937], [7.977, 8.819, 11.44], [5.697, 9.625, 5.758], [1.774, 3.389, 8.291], [0.98, 4.411, 12.258], [5.662, 4.224, 6.823], [5.678, 5.726, 12.248], [3.788, 7.325, 8.59], [7.204, 9.376, 10.077], [3.865, 3.781, 23.721], [7.365, 9.033, 23.739], [5.614, 1.116, 22.624], [7.365, 0.001, 22.347], [0.249, 1.904, 18.431], [7.064, 1.27, 18.436], [5.616, 7.739, 24.108], [3.866, 2.528, 22.136], [7.368, 7.783, 22.154], [9.082, 3.855, 19.988], [5.152, 9.778, 16.979], [5.612, 4.928, 24.154], [5.611, -0.318, 24.16], [4.348, 3.017, 15.908], [1.798, 1.287, 16.719], [2.293, 5.638, 18.642], [4.07, 7.948, 20.102], [3.689, 8.096, 16.702], [5.522, 1.378, 20.502], [3.865, 0.0, 22.339], [8.999, 5.24, 18.421], [0.427, 3.045, 20.131], [3.864, 9.035, 23.736], [0.364, 0.002, 22.34], [0.364, 3.782, 23.727], [5.67, 5.293, 18.867], [3.867, 7.78, 22.153], [5.405, 0.126, 18.807], [7.363, 3.78, 23.725], [9.334, 4.15, 16.737], [2.114, -0.315, 24.157], [7.283, 6.532, 18.382], [3.878, 1.486, 18.424], [7.169, 4.024, 18.378], [2.116, 6.371, 22.634], [9.111, 2.489, 24.1], [0.643, 4.482, 18.46], [2.768, 1.998, 14.101], [3.847, 2.867, 20.041], [1.987, 0.452, 18.6], [9.118, 7.741, 24.11], [7.521, 7.692, 20.013], [8.967, 6.457, 20.449], [5.137, 0.491, 14.13], [7.365, 5.256, 22.341], [9.114, 1.119, 22.628], [8.993, 1.338, 20.458], [9.116, 6.372, 22.635], [2.116, 4.929, 24.154], [2.424, 6.75, 20.29], [2.03, 1.399, 20.383], [5.88, 9.078, 19.949], [2.19, 3.977, 20.372], [2.116, 2.489, 24.092], [0.36, 2.529, 22.142], [9.116, -0.316, 24.161], [2.115, 1.118, 22.623], [7.364, 2.529, 22.139], [4.418, 6.953, 18.369], [9.114, 4.929, 24.154], [0.366, 5.254, 22.34], [-0.176, 2.006, 15.038], [0.365, 7.779, 22.153], [7.296, 2.704, 20.005], [0.365, 9.036, 23.735], [5.615, 6.371, 22.633], [5.613, 2.487, 24.094], [0.488, 3.099, 16.588], [5.682, 6.561, 20.52], [5.6, 3.901, 20.355], [3.866, 5.254, 22.336], [2.115, 7.741, 24.107], [8.666, 8.924, 18.866], [5.773, 8.822, 13.98], [3.926, 4.408, 13.76], [0.606, 9.488, 18.624], [3.874, 4.359, 18.492], [4.046, 1.083, 12.43], [3.39, 9.502, 19.04], [0.688, -0.051, 15.25], [9.295, 2.794, 11.633], [3.977, 0.883, 15.927], [9.053, 0.516, 18.483], [9.736, 9.452, 16.56], [2.56, 9.52, 15.824], [1.482, 6.697, 13.948], [4.517, 7.481, 15.164], [-0.453, 6.934, 17.793], [0.471, 2.371, 12.856], [7.112, 3.608, 15.056]]}, "notes_on_the_results": {"known_limit": "Where our DFT code holds a lanthanide's 4f shell in the core, it uses pslibrary's PAW files with an added f projector. That projector was set by agreement with VASP, so a repeat in VASP isn't wholly independent. "}, "run_times": ["melt and quench of 2 cells with the learned potential PET-MAD, 64 runs (162 atoms): 1,912 to 5,877 s each on 4 vCPUs (AMD EPYC, Intel Xeon).", "r²SCAN relaxation in our DFT code, 126 runs (162 atoms): 134 to 1,678 s each on 16 vCPUs (AMD EPYC, Intel Xeon).", "HSE06 single point in our DFT code, 4 runs (162 atoms): 499 to 772 s each on 16 vCPUs (AMD EPYC)."]}